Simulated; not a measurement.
{"title": "NF₂• taking H from (*Ge)(*GeH)₂GeH, on Ge(110), with one H on each top Ge atom", "sort": "abstraction by a radical", "process": "chemical etching, by neutral molecules or atoms in a vacuum, with no ions, light or solvent", "equation": "(*Ge)(*GeH)₂GeH + NF₂(g) → (*Ge)(*GeH)₂Ge• + NHF₂(g)", "notation": "A star marks an atom that is bound to the rest of the solid, a dot a dangling bond, and (g) one molecule or atom in the gas.", "surface": "Ge(110), with one H on each top Ge atom.", "molecules": ["NF₂, nitrogen difluoride"], "series": [{"series": "A radical takes an atom from the surface (the surface: Ge(110), with one H on each top Ge atom; the site: 1; the bond: to H; the atom's end groups: H; the atom's bonds to the solid: 3)", "what_changes": "the etchant", "here": "NF₂"}, {"series": "A radical takes an atom from the surface (the etchant: NF₂; the atom's end groups: H; the atom's bonds to the solid: 3; the kind of bond: an end group's)", "what_changes": "the surface and its site", "here": "Ge(110), with one H on each top Ge atom; site 1; (*Ge)(*GeH)₂GeH; bond to H"}], "method": {"slab": "The slab was cut from the bulk crystal, with 5 atomic layers and an H-capped back. The lowest layer and its H are held. For this record DFT relaxed all but the 24 held atoms of the slab's 84 (Ge₆₀H₂₄), in a periodic cell of 12.00 by 11.31 Å at 90° (1.36 nm²) that is 27.5 Å high. The cell's sides and the held atoms' places were set beforehand, with our DFT code, another plane-wave PAW code.", "dft": "Plane-wave PAW DFT in VASP 6.6.1, with a cutoff of 500 eV, a 2×2 mesh of k-points shifted from Γ by 0.5 and 0.5 of a step, Gaussian smearing of 0.01 eV and a dipole correction. Each gas is one molecule in a box, at the same cutoff. The PAW datasets are VASP's F_GW_new, Ge_GW, Ge_d, H_GW and N_GW_new, whose projectors are applied in real space on slabs. Of an element's two, the one with the d shell as valence is for its atoms in the bonds that the search named, those that leave, those bound to N, O or F before the step, and a gas's. Structures were converged on r²SCAN+rVV10's own forces, to 0.045 eV/Å unless a doubt says otherwise, by our optimiser, in which a learned potential only chooses the next point. Each energy is then a single point from a fresh start, with its total moment held at a whole number. Where a closed shell on a slab had orbitals that polarise easily, or a narrow gap, a start with opposed moments was tried too, and a triplet if that won, if the gap was narrow or, in r²SCAN+rVV10, if one atom had filled and empty levels close together. A molecule with a small gap was tried at other total moments. Other methods began from r²SCAN+rVV10's moments, and on a slab kept an open shell's total. The lowest state is given, and that search can miss a lower one. The values in HSE06-D3(BJ), rev-vdW-DF2 and RPBE are such single points on r²SCAN+rVV10's structures, and not those methods' own minima or saddles. RPBE has no dispersion term, so can put a state that dispersion binds, as it does a large adsorbed molecule, far too high. Short launches in RPBE start each run, seed its spins, and print the charges of r²SCAN+rVV10's orbitals, which they then hold still. Their energies and forces, of which VASP can warn, aren't used. HSE06's exact exchange is on VASP's coarser grid (PRECFOCK = Fast), which by an estimate puts about 1% of such cases off by 0.02 to 0.05 eV, or over 10% of a small value.", "search": "Paths were searched with the potential PET-MAD (PET-MAD-S 1.6, learned from r²SCAN without spin), with D3(BJ) added. From 1 choice of reacting atoms it relaxed 80 poses with the bonds half made, tried to climb from 15 of them to saddles, and drove the bonds from 10 other starts, and found 9 paths, repeats included. 3 of the lowest paths were then tried in DFT. The record gives one that runs downhill from the gas if there is one, and otherwise the lowest, preferring those without side reactions. Each saddle has a negative curvature in DFT, and was followed down on both sides. A lower path, or another reaction altogether, may exist. Any barrier between the gas and the path's start wasn't searched for in DFT. Beside those counts, a second search from 35 new starts, with another learned potential, offered DFT two further paths. The lowest product was also sought by a second search, from new starts.", "clusters": "A value “on a cluster” is the slab's in HSE06-D3(BJ), plus the named method's less HSE06-D3(BJ)'s on H10F2Ge4N, which is cut from each structure around the reacting atoms, with H on its 7 cut bonds. A gas is its own cluster. Those runs are PySCF's, all-electron and scalar-relativistic (X2C), with density fitting and no counterpoise correction. The functionals are in x2c-TZVPPall with added diffuse functions, and the VV10 and rVV10 terms are evaluated on densities that were converged without them. Whatever the cluster leaves out, such as most of a molecule's binding by dispersion, stays the hybrid's. As a test of the cut, the change from r²SCAN+rVV10 to HSE06-D3(BJ) in the barrier differs by 0.03 eV between cluster and slab, or 15% of that value. In six steps of deposition, ωB97M-V's values on a cluster lay a mean 0.07 eV (6%) from its values on the whole slab in our DFT code, mostly binding more, and 0.19 eV (25%) for one adsorption.", "zero_point_terms": "They are harmonic, from the vibrations of 10 atoms at and around the reacting bonds, with all the others held. DFT's are from central differences of 0.03 Å, which soften the turning of an X–H, so that a free H₂'s or HF's reads up to about 200i cm⁻¹. "}, "known_errors": ["For five abstractions of H from silanes and germane by H or Br atoms in the gas, whose measured activation energies are 0.03 to 0.22 eV, r²SCAN+rVV10 and HSE06-D3(BJ) gave no barrier, and CCSD(T) on r²SCAN+rVV10's paths was 67% too low, so all missed our mark. These checks, and any counts of repeated searches, are from calculations in our DFT code, another code. The quickest 26 of 28 steps that were searched afresh in both codes had the same sort of outcome, though in one a search found only a part of the path. Their r²SCAN+rVV10 barriers and other energies differed by a mean 0.018 eV (under 2%), and by at most 0.05 eV but for two reaction energies (0.13 and 0.28 eV), whose searches probably found different products. The other 2 weren't compared.", "In a random 44 steps with a whole barrier, a harder search from another seed moved that by a mean 0.04 eV (3%), and lowered no highest saddle by over 0.05 eV, but in two it found only a barrier 0.3 or 0.5 eV (5 or 48%) higher. Of eight with a partial or stray path, it lowered one by 1.05 eV (75% of those barriers' mean). Of 11 with no barrier, it gave a saddle in one. ", "Energies are electronic ones, extrapolated to no smearing, with no zero-point, thermal or entropy terms and no spin–orbit coupling. They hold for this slab and coverage, and the slab's size wasn't varied for this case."], "doubts": ["Semilocal DFT spreads an unpaired electron too widely, which usually lowers a radical's barriers, and can remove them."], "reacting_bonds": {"mechanism_searched": "The radical takes H from Ge, and leaves with it.", "site_and_mechanism": "directly", "bonds_to_form": ["N85–H73"], "bonds_to_break": ["Ge49–H73"]}, "outcome": "One saddle was found on the path.", "values": [{"quantity": "barrier", "definition": "The energy of the saddle less that of intermediate 1.", "eV": {"r²SCAN+rVV10": 0.23, "HSE06-D3(BJ)": 0.33, "rev-vdW-DF2": 0.07, "RPBE": 0.21, "ωB97M-V on a cluster": 0.5}, "agreement": "The slab's 3 methods with dispersion span 0.26 eV, or 113% of r²SCAN+rVV10's value.", "zero_point_term_to_add_eV": {"r²SCAN+rVV10": -0.05}}, {"quantity": "saddle's energy from the gas", "definition": "The energy of the saddle less that of the reactants apart. It's negative where the saddle lies below the gas's level.", "eV": {"r²SCAN+rVV10": 0.09, "HSE06-D3(BJ)": 0.23, "rev-vdW-DF2": -0.05, "RPBE": 0.28, "ωB97M-V on a cluster": 0.39}, "agreement": "The slab's 3 methods with dispersion disagree on the sign, and span 0.28 eV. RPBE, without dispersion, has the same sign as r²SCAN+rVV10.", "zero_point_term_to_add_eV": {"r²SCAN+rVV10": -0.04}}, {"quantity": "reverse barrier", "definition": "The energy of the saddle less that of the path's end.", "eV": {"r²SCAN+rVV10": 0.42, "HSE06-D3(BJ)": 0.61, "rev-vdW-DF2": 0.46, "RPBE": 0.51, "ωB97M-V on a cluster": 0.79}, "agreement": "The slab's 3 methods with dispersion span 0.19 eV, or 45% of r²SCAN+rVV10's value.", "zero_point_term_to_add_eV": {"r²SCAN+rVV10": -0.19}}, {"quantity": "largest rise", "definition": "Each method's own largest rise from one state to a later one, between the reactants and the products, among the states that it calculated. In r²SCAN+rVV10 it's from the path's end to the products apart.", "eV": {"r²SCAN+rVV10": 0.25, "HSE06-D3(BJ)": 0.33, "rev-vdW-DF2": 0.23, "RPBE": 0.28, "ωB97M-V on a cluster": 0.5}, "agreement": "The slab's 3 methods with dispersion span 0.10 eV, or 40% of r²SCAN+rVV10's value.", "zero_point_term_to_add_eV": {"r²SCAN+rVV10": 0.0}}, {"quantity": "adsorption energy", "definition": "The energy of intermediate 1 less that of the reactants apart. It's negative where the gas binds, before it reacts. Only places near the reacting sites were searched.", "eV": {"r²SCAN+rVV10": -0.13, "HSE06-D3(BJ)": -0.09, "rev-vdW-DF2": -0.12, "RPBE": 0.07, "ωB97M-V on a cluster": -0.11}, "agreement": "The slab's 3 methods with dispersion agree on the sign, and span 0.04 eV, or 31% of r²SCAN+rVV10's value. RPBE, without dispersion, has the opposite sign to r²SCAN+rVV10.", "zero_point_term_to_add_eV": {"r²SCAN+rVV10": 0.02}}, {"quantity": "reaction energy", "definition": "The energy of the products apart less that of the reactants apart. It's negative where the step releases energy. The surface after was relaxed from this path's end, and may not be in its lowest form.", "eV": {"r²SCAN+rVV10": -0.08, "HSE06-D3(BJ)": -0.16, "rev-vdW-DF2": -0.27, "RPBE": -0.25, "ωB97M-V on a cluster": -0.22}, "agreement": "The slab's 3 methods with dispersion agree on the sign, and span 0.19 eV. RPBE, without dispersion, has the same sign as r²SCAN+rVV10.", "zero_point_term_to_add_eV": {"r²SCAN+rVV10": 0.16}}, {"quantity": "reaction energy before anything leaves", "definition": "The energy of the path's end less that of the reactants apart.", "eV": {"r²SCAN+rVV10": -0.33, "HSE06-D3(BJ)": -0.38, "rev-vdW-DF2": -0.51, "RPBE": -0.23, "ωB97M-V on a cluster": -0.4}, "agreement": "The slab's 3 methods with dispersion agree on the sign, and span 0.18 eV, or 55% of r²SCAN+rVV10's value. RPBE, without dispersion, has the same sign as r²SCAN+rVV10.", "zero_point_term_to_add_eV": {"r²SCAN+rVV10": 0.16}}, {"quantity": "desorption energy of what leaves", "definition": "The energy of the products apart less that of the path's end. It includes the surface's relaxation afterwards, and no barrier to it was searched for.", "eV": {"r²SCAN+rVV10": 0.25, "HSE06-D3(BJ)": 0.22, "rev-vdW-DF2": 0.23, "RPBE": -0.02, "ωB97M-V on a cluster": 0.18}, "agreement": "The slab's 3 methods with dispersion agree on the sign, and span 0.03 eV, or 12% of r²SCAN+rVV10's value.", "zero_point_term_to_add_eV": {"r²SCAN+rVV10": 0.0}}], "rate_constants": {"about": "log₁₀ of rates in s⁻¹ over one saddle at one site, by harmonic transition-state theory. Each takes its method's energies, and r²SCAN+rVV10's quantum vibrations of the atoms that the zero-point terms cover, with those under 50 cm⁻¹ raised to that. The spread is that of the methods with dispersion. It isn't the whole error, since tunnelling, other paths, anharmonic motion and the other atoms' entropy are left out. None is given where a barrier is too low for the theory, or from a molecule that the method binds by under 3kT. They haven't been checked against measurements, and aren't rates of growth or etching.", "tables": [{"of": "From the gas over the saddle. It's for a free site and an ideal gas at 1 Torr, and holds while adsorbed molecules mostly desorb again. None is given where they would mostly fill the site.", "rates": [{"celsius": 25, "log10_per_second": {"r²SCAN+rVV10": 0.8, "HSE06-D3(BJ)": -1.6, "rev-vdW-DF2": 3.2, "RPBE": -2.4, "ωB97M-V on a cluster": -4.2}, "spread_in_decades": 7.4}, {"celsius": 250, "log10_per_second": {"r²SCAN+rVV10": 1.6, "HSE06-D3(BJ)": 0.2, "rev-vdW-DF2": 2.9, "RPBE": -0.2, "ωB97M-V on a cluster": -1.3}, "spread_in_decades": 4.2}, {"celsius": 600, "log10_per_second": {"r²SCAN+rVV10": 2.2, "HSE06-D3(BJ)": 1.4, "rev-vdW-DF2": 3.0, "RPBE": 1.1, "ωB97M-V on a cluster": 0.5}, "spread_in_decades": 2.5}]}, {"of": "From intermediate 1 over the saddle. The molecule can desorb instead, so this doesn't rank gases by how readily they react.", "rates": [{"celsius": 25, "log10_per_second": {"r²SCAN+rVV10": 9.0, "HSE06-D3(BJ)": null, "rev-vdW-DF2": null, "RPBE": null, "ωB97M-V on a cluster": 4.4}}]}, {"of": "Backwards from the path's end over the saddle. The molecule can desorb instead, so this doesn't rank gases by how readily they react.", "rates": [{"celsius": 25, "log10_per_second": {"r²SCAN+rVV10": 8.1, "HSE06-D3(BJ)": 4.9, "rev-vdW-DF2": 7.5, "RPBE": null, "ωB97M-V on a cluster": 1.8}, "spread_in_decades": 6.3}, {"celsius": 250, "log10_per_second": {"r²SCAN+rVV10": 9.8, "HSE06-D3(BJ)": 8.0, "rev-vdW-DF2": 9.5, "RPBE": null, "ωB97M-V on a cluster": 6.3}, "spread_in_decades": 3.5}, {"celsius": 600, "log10_per_second": {"r²SCAN+rVV10": 10.8, "HSE06-D3(BJ)": null, "rev-vdW-DF2": 10.6, "RPBE": null, "ωB97M-V on a cluster": null}}]}]}, "notes": ["Where two minima follow each other on the path, the saddle between them wasn't located. They can differ in conformation or in bonding.", "A separate search over sites and conformers found no product of this equation alone that lies more than 0.05 eV below this path's.", "In the potential, 9 of the 9 paths that were found reached the product with no saddle."], "states": {"about": "All of these are r²SCAN+rVV10's, unless a key names another method. An atom's number is its place in the cell, and a bonded neighbour is any atom within about 1.3 times the sum of the covalent radii, which at a saddle can be a mere contact. Energies count from the surface before the step, with any arriving gas far away. An imaginary wavenumber is from DFT's curvature along a direction that the optimiser's model gave, so its size is roughly a lower limit. Stiff vibrations are the harmonic ones above 1300 cm⁻¹, of the atoms around the reacting bonds alone. An atom's moment is that within its Voronoi cell. A slab's gap and edges are those of the whole thin slab at its k-points, surface states and underside included, so they aren't the material's own. Those points omit Γ, so they can overstate even the slab's gap, and serve only to compare states. Where a molecule has no bound empty level, its LUMO is a state of its box. The dipole is the whole cell's, and is positive where its positive end is on top. Bader's charges are left out where their basins were doubtful, and on a slab with covalent bonds between like atoms, where their signs can mislead. Hirshfeld's are on another scale, and are usually several times smaller. ", "in_order": [{"state": "the surface before the step", "is": "a minimum", "lengths_Å": {"Ge49–H73": 1.54}, "stiff_vibrations_per_cm": [2040, 2063, 2066], "bonded_neighbours_Å": {"Ge49": "H73 1.54, Ge57 2.43, Ge55 2.43, Ge45 2.44", "H73": "Ge49 1.54"}, "hirshfeld_charges_e": {"Ge49": 0.06, "H73": -0.06}, "gap_eV": {"r²SCAN+rVV10": 2.13, "HSE06-D3(BJ)": 2.47}, "band_edges_from_the_vacuum_eV": {"r²SCAN+rVV10": {"highest_filled": -4.97, "lowest_empty": -2.84}, "HSE06-D3(BJ)": {"highest_filled": -5.15, "lowest_empty": -2.68}}, "dipole_e_Å": -0.01}, {"state": "the arriving gas", "is": "a molecule of NF₂", "bonded_neighbours_Å": {"N85": "F86 1.36, F87 1.36"}, "hirshfeld_charges_e": {"N85": 0.12}, "moments_muB": {"molecule": 1.0, "N85": 0.79}, "homo_lumo_gap_eV": {"r²SCAN+rVV10": 3.42, "HSE06-D3(BJ)": 5.02}}, {"state": "the path's start", "is": "a minimum", "energy_eV": -0.12, "lengths_Å": {"N85–H73": 2.96, "Ge49–H73": 1.54}}, {"state": "intermediate 1", "is": "a minimum", "energy_eV": -0.13, "lengths_Å": {"N85–H73": 2.76, "Ge49–H73": 1.54}, "stiff_vibrations_per_cm": [2041, 2064, 2072], "bonded_neighbours_Å": {"Ge49": "H73 1.54, Ge55 2.43, Ge57 2.43, Ge45 2.43", "H73": "Ge49 1.54", "N85": "F87 1.36, F86 1.36"}, "hirshfeld_charges_e": {"Ge49": 0.04, "H73": -0.07, "N85": 0.13}, "moments_muB": {"cell": 1.0, "N85": 0.79}, "gap_eV": {"r²SCAN+rVV10": 0.9, "HSE06-D3(BJ)": 1.49}, "dipole_e_Å": 0.01}, {"state": "the saddle", "is": "a saddle", "energy_eV": 0.09, "lengths_Å": {"N85–H73": 1.48, "Ge49–H73": 1.67}, "angles_deg": {"Ge49–H73–N85": 170}, "imaginary_wavenumber_per_cm": 916, "stiff_vibrations_per_cm": [2067, 2070], "bonded_neighbours_Å": {"Ge49": "H73 1.67, Ge55 2.43, Ge57 2.43, Ge45 2.43", "H73": "Ge49 1.67", "N85": "F87 1.38, F86 1.38"}, "hirshfeld_charges_e": {"Ge49": 0.03, "H73": -0.04, "N85": 0.1}, "moments_muB": {"cell": 1.0, "N85": 0.49, "Ge49": 0.14}, "gap_eV": {"r²SCAN+rVV10": 0.81, "HSE06-D3(BJ)": 1.21}, "dipole_e_Å": -0.21}, {"state": "the path's end", "is": "a minimum", "energy_eV": -0.33, "lengths_Å": {"N85–H73": 1.05, "Ge49–H73": 2.55}, "stiff_vibrations_per_cm": [1341, 1456, 2072, 2075, 3002], "bonded_neighbours_Å": {"Ge49": "Ge55 2.43, Ge57 2.43, Ge45 2.43", "H73": "N85 1.05", "N85": "H73 1.05, F87 1.40, F86 1.41"}, "hirshfeld_charges_e": {"Ge49": 0.01, "H73": 0.06, "N85": 0.05}, "moments_muB": {"cell": 1.0, "Ge49": 0.43, "H73": 0.11}, "gap_eV": {"r²SCAN+rVV10": 0.69, "HSE06-D3(BJ)": 1.02}, "dipole_e_Å": -0.37}, {"state": "the surface after the step", "is": "a minimum", "stiff_vibrations_per_cm": [2062, 2066], "bonded_neighbours_Å": {"Ge49": "Ge57 2.43, Ge55 2.43, Ge45 2.44"}, "hirshfeld_charges_e": {"Ge49": 0.01}, "moments_muB": {"cell": 1.0, "Ge49": 0.57}, "gap_eV": {"r²SCAN+rVV10": 0.82, "HSE06-D3(BJ)": 1.15}, "band_edges_from_the_vacuum_eV": {"r²SCAN+rVV10": {"highest_filled": -4.87, "lowest_empty": -4.05}, "HSE06-D3(BJ)": {"highest_filled": -5.03, "lowest_empty": -3.89}}, "dipole_e_Å": -0.03}, {"state": "the leaving gas", "is": "a molecule of NHF₂", "lengths_Å": {"N85–H73": 1.03}, "stiff_vibrations_per_cm": [1339, 1454, 3308], "bonded_neighbours_Å": {"H73": "N85 1.03", "N85": "H73 1.03, F86 1.40, F87 1.40"}, "hirshfeld_charges_e": {"H73": 0.13, "N85": 0.05}, "homo_lumo_gap_eV": {"r²SCAN+rVV10": 6.84, "HSE06-D3(BJ)": 8.16}}]}, "structures": {"about": "Positions in Å of the reacting groups and the atoms that hold them, with the vacuum along +z. The minima and saddles are r²SCAN+rVV10's. The slab is periodic in its plane, so two bonded atoms may be printed a cell apart.", "the path's start": "Ge45 6.00 0.00 13.23; Ge49 6.00 1.43 15.21; Ge55 4.00 2.81 15.21; Ge57 8.01 2.81 15.21; H73 6.00 0.52 16.46; N85 6.29 1.92 19.06; F86 7.62 1.75 18.82; F87 6.04 3.14 18.53", "the saddle": "Ge45 6.00 -0.01 13.22; Ge49 5.99 1.42 15.18; Ge55 4.00 2.80 15.22; Ge57 7.99 2.79 15.22; H73 6.02 0.40 16.51; N85 6.20 -0.30 17.80; F86 7.43 0.20 18.17; F87 5.32 0.42 18.59", "the path's end": "Ge45 6.00 0.00 13.24; Ge49 6.00 1.41 15.22; Ge55 4.00 2.80 15.23; Ge57 7.99 2.79 15.23; H73 6.10 -0.24 17.15; N85 6.26 -0.61 18.12; F86 7.48 0.03 18.39; F87 5.33 0.18 18.81"}, "run_times": ["search for the step's paths with the learned potential PET-MAD and D3(BJ) (87 atoms): 844 s on 16 vCPUs (Intel Xeon).", "starts for a second search with the learned potential PET-MAD and D3(BJ) (87 atoms): 213 s on 8 vCPUs (AMD EPYC).", "searches for saddles and their ends with a learned potential, and not DFT (87 atoms): 55 s on one shared H100.", "single points on a second search's paths with the learned potential PET-MAD and D3(BJ) (87 atoms): 65 s on 4 vCPUs (Intel Xeon).", "search for the lowest product with the learned potential PET-MAD and D3(BJ) (87 atoms): 75 s on 16 vCPUs (AMD EPYC).", "first guesses at the step's saddles with the learned potential PET-MAD and D3(BJ) (87 atoms): 200 s on 16 vCPUs (AMD EPYC).", "relaxations with a learned potential, and not DFT (83 atoms): 7 s on one shared H100.", "checks of the proposed structures with the learned potential PET-MAD and D3(BJ) (87 atoms): 43 s on 8 vCPUs (AMD EPYC).", "single points of a molecule or a capped cluster in HSE06-D3(BJ), ωB97M-V, r²SCAN+rVV10, in a triple-zeta basis, in PySCF, 7 runs (3 to 17 atoms): 17 to 378 s each on 8 vCPUs (AMD EPYC, Intel Xeon)."]}